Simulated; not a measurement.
{"material": "amorphous SiO₂/largely crystalline HfO₂ with an oxide layer of 75% Lu and 25% Nb", "family": "dipole layers between amorphous silica and largely crystalline hafnia", "design": {"dopant": "Lu", "codopant": "Nb", "share": 25}, "added_cations_1e14_per_cm2": {"Lu": 5.44, "Nb": 1.81}, "method": "Learned potentials made this structure. NEP89 quenched the two films, and PET-MAD relaxed them, and then, with every mass set to 25 u, melted the middle of the stack at 5000 K, held it at 3200 K for 4.5 ps, cooled it to 1400 K in 9 ps and then to 100 K, and relaxed it. r²SCAN at 500 eV (PAW, Γ point, dipole correction) then relaxed it for up to 12 steps, towards 0.12 eV/Å. Atoms tagged 0 stayed where the potentials put them, and those tagged 2 moved as one body. The undoped stacks' and crystalline oxides' values were calculated beforehand in the DFT code, with the same PAW files. A threshold shift is the vacuum step of a blank, which is the same stack with a layer of HfO₂, less this stack's.", "check_against_measurements": "This method missed its check: for six elements, differences between mean shifts were 0.32 V off, where 0.25 was allowed and predicting no change gives 0.44. That supports a large change's direction, and not its size. The other quantities are unchecked. No measured shift was compared for Lu. No measured shift was compared for Nb.", "limits": "There is no silicon channel, gate metal or fixed charge, and the layer was put at the interface by hand. The potentials have no explicit long-range electrostatics. PET-MAD's energies favour large dipoles more than r²SCAN's do, so it probably exaggerates differences between layers. The slab's free faces can set its gap. The melt's height is fixed by an assumed volume for each oxide, which the added thickness mostly repeats.", "note": "This is one small glass. Its step scatters from glass to glass by 0.6 to 1.2 V, depending on the layer, so only the mean of many is a prediction. A state's shares are as the DFT code divides it among the atoms, and another division would give other shares.", "zero_of_the_shifts": "The blank only adds HfO₂ to HfO₂, which should shift nothing, yet its vacuum step lies 0.26 ± 0.05 V from that of the stack with no layer, for an unknown cause. So the zero of these shifts is unsure by about that much, and those from the blank were mostly more negative than the measured ones. This layer's mean shift is negative from the blank and positive from the stack with no layer, so the calculation doesn't show which way it moves a threshold.", "threshold_shift_of_all_cells_V": {"mean": -0.088, "standard_error": 0.078, "cells": 126, "mean_from_the_stack_with_no_layer": 0.186}, "r2SCAN": {"vacuum_step_hafnia_less_silica_eV": -2.357, "slab_gap_eV": 3.587, "highest_filled_state_shares": {"Si": 0.01, "O": 0.81, "Hf": 0.01, "Nb": 0.0, "Lu": 0.17}, "lowest_empty_state_shares": {"Si": 0.0, "O": 0.39, "Hf": 0.61, "Nb": 0.0, "Lu": 0.0}, "threshold_shift_V": 0.831, "largest_force_left_eV_per_angstrom": 0.103, "dopants": {"Lu": {"effective_coordination_number": 5.68, "oxygen_bond_angstrom": 2.229, "share_of_its_oxygens_on_Si": 0.57, "share_of_its_oxygens_on_Hf": 0.39}, "Nb": {"effective_coordination_number": 4.09, "oxygen_bond_angstrom": 1.873, "share_of_its_oxygens_on_Si": 0.56, "share_of_its_oxygens_on_Hf": 0.22}}, "Si_O_Si_bridges": 39, "oxygens_on_one_Si": 18, "O_O_bonds": 0}, "structure_from_the_learned_potentials": {"cell_angstrom": [10.5, 10.5, 30.0], "elements": "Si Si O O Si O Si O Si Si O O O O O O Si O O Si O O Si O O O O O Si O O O O Si O O Si Si O O Si O Si Si O O Si Si O O O O O O Si O O O O O O O Si O O Si O Si Si O O Si O O O Hf Hf O Hf Hf O Hf Hf O O O O O O Hf O O O O O O O O O Hf Hf O O O Hf Hf O O O Hf O O O O Hf O Hf O O Hf Hf O Hf Hf Hf Hf O O O O O Hf O Hf O O O O O Hf O O O Hf O O O O O Nb Lu Lu O Lu O O O Lu O Lu O O Lu O Nb O", "tags": "1010111100011110001000011011000000011001111000111010100111000110000100011122122211121221221112212221211211121222212111221211212111222211212111221111111111111111111111", "positions_angstrom": [[1.147, 6.287, 13.391], [3.743, 7.962, 6.519], [9.256, 9.186, 16.586], [6.683, 7.696, 8.414], [10.021, 8.829, 12.534], [1.246, 7.771, 9.874], [5.607, 8.008, 11.527], [2.651, 5.56, 9.462], [7.82, 4.75, 7.572], [2.595, 2.684, 7.849], [5.491, 1.182, 6.686], [0.536, 10.082, 12.875], [4.858, 5.591, 13.228], [4.945, 0.092, 13.757], [5.777, 9.412, 10.678], [7.615, 5.301, 9.091], [2.109, 6.927, 8.829], [10.08, 1.79, 8.685], [6.502, 6.84, 10.824], [6.416, 6.373, 9.299], [4.412, 10.348, 8.648], [3.906, 3.559, 8.168], [4.159, 0.345, 7.111], [9.837, 1.938, 13.756], [8.316, 4.343, 18.424], [9.396, 4.462, 7.409], [5.367, 2.576, 13.537], [4.853, 1.167, 11.235], [6.806, 7.455, 6.803], [1.114, 6.364, 7.697], [6.284, 1.548, 9.182], [2.072, 2.208, 9.285], [2.573, 7.153, 5.667], [4.028, 4.717, 9.289], [5.128, 5.672, 8.636], [0.431, 1.663, 11.273], [0.02, 8.815, 9.654], [6.64, 1.864, 7.617], [7.368, 5.939, 6.547], [2.347, 5.726, 12.453], [0.489, 1.207, 12.845], [0.265, 7.387, 12.611], [8.504, 7.761, 16.565], [9.496, 8.738, 6.875], [3.752, 9.564, 6.219], [1.523, 3.654, 7.175], [5.6, 1.181, 12.705], [0.746, 1.337, 9.725], [4.334, 4.58, 10.896], [0.493, 5.216, 5.479], [9.307, 3.126, 16.077], [6.892, 3.44, 7.34], [7.366, 7.575, 15.421], [9.544, 8.254, 8.436], [1.056, 6.641, 6.105], [9.599, 8.942, 10.957], [0.826, 10.231, 9.457], [2.924, 3.63, 15.35], [3.296, 7.754, 8.084], [2.926, 1.389, 6.958], [8.011, 1.134, 7.219], [8.798, 8.963, 13.504], [3.877, 5.779, 11.963], [10.473, 7.84, 5.922], [5.292, 7.533, 6.187], [9.605, 1.288, 7.191], [10.063, 10.273, 6.809], [5.356, 0.341, 9.916], [0.107, 3.94, 6.471], [7.954, 8.522, 6.332], [10.096, 2.412, 6.083], [8.198, 3.228, 17.244], [0.445, 2.182, 20.769], [0.393, 9.234, 20.83], [1.823, 4.027, 22.704], [8.542, 0.526, 24.086], [6.317, 1.122, 17.027], [4.541, 7.532, 22.51], [3.296, 0.528, 24.095], [5.957, 2.278, 22.985], [8.239, 1.698, 17.931], [1.454, 9.327, 18.986], [1.637, 2.269, 18.916], [9.793, 4.03, 22.499], [8.411, 2.364, 20.542], [9.792, 0.529, 22.503], [4.592, 2.282, 24.462], [5.331, 9.229, 20.733], [4.542, 0.532, 22.507], [0.709, 5.778, 22.985], [7.637, 0.883, 15.466], [7.916, 7.403, 18.103], [5.874, 0.531, 18.982], [9.791, 7.529, 22.5], [1.822, 7.53, 22.705], [3.148, 2.328, 20.444], [9.84, 2.281, 24.459], [7.4, 9.279, 24.509], [7.399, 5.774, 24.514], [6.615, 9.095, 18.884], [5.957, 9.278, 22.987], [2.717, 7.835, 19.492], [6.441, 9.597, 16.991], [2.149, 2.278, 24.521], [9.574, 7.569, 20.369], [9.406, 0.699, 20.441], [2.947, 3.955, 18.573], [2.15, 9.279, 24.52], [1.119, 1.962, 16.978], [3.294, 7.528, 24.097], [7.071, 0.528, 22.694], [4.542, 4.036, 22.51], [1.822, 0.528, 22.707], [3.172, 5.606, 20.581], [0.709, 2.278, 22.989], [5.612, 2.343, 20.919], [6.87, 5.748, 19.058], [6.746, 3.211, 16.506], [9.841, 9.274, 24.46], [8.546, 7.525, 24.086], [9.483, 4.018, 20.376], [7.398, 2.276, 24.508], [4.464, 0.745, 20.407], [4.33, 7.33, 20.485], [0.708, 9.278, 22.988], [1.692, 5.706, 19.194], [7.072, 4.028, 22.695], [1.989, 6.118, 17.212], [5.738, 5.748, 20.856], [2.808, 0.257, 19.216], [7.068, 7.526, 22.702], [3.294, 4.028, 24.096], [9.84, 5.776, 24.456], [8.545, 4.026, 24.084], [0.403, 5.857, 20.856], [5.537, 4.311, 18.724], [4.591, 5.779, 24.471], [4.518, 1.781, 16.597], [2.148, 5.779, 24.516], [4.367, 3.934, 20.337], [0.266, 7.434, 18.786], [8.374, 5.872, 20.436], [4.593, 9.281, 24.466], [5.954, 5.776, 22.993], [1.79, 1.767, 13.65], [0.455, 4.033, 18.998], [4.115, 7.325, 11.402], [6.073, 7.987, 13.091], [1.713, 7.238, 14.666], [6.259, 6.151, 14.388], [0.839, 3.31, 15.047], [7.036, 9.608, 14.27], [8.322, 9.326, 20.056], [3.674, 1.774, 14.619], [9.716, 6.681, 16.285], [5.403, 5.702, 15.938], [0.06, 0.45, 18.792], [9.761, 0.77, 16.656], [1.526, 9.07, 16.981], [4.367, 4.023, 16.795], [0.384, 5.057, 14.036], [5.541, 7.365, 18.879], [7.77, 2.617, 14.165], [7.197, 0.94, 12.758], [0.974, 7.388, 16.356], [7.436, 4.833, 14.085]]}, "structure_after_r2SCAN": {"cell_angstrom": [10.5, 10.5, 30.0], "elements": "Si Si O O Si O Si O Si Si O O O O O O Si O O Si O O Si O O O O O Si O O O O Si O O Si Si O O Si O Si Si O O Si Si O O O O O O Si O O O O O O O Si O O Si O Si Si O O Si O O O Hf Hf O Hf Hf O Hf Hf O O O O O O Hf O O O O O O O O O Hf Hf O O O Hf Hf O O O Hf O O O O Hf O Hf O O Hf Hf O Hf Hf Hf Hf O O O O O Hf O Hf O O O O O Hf O O O Hf O O O O O Nb Lu Lu O Lu O O O Lu O Lu O O Lu O Nb O", "tags": "1010111100011110001000011011000000011001111000111010100111000110000100011122122211121221221112212221211211121222212111221211212111222211212111221111111111111111111111", "positions_angstrom": [[1.081, 6.364, 13.178], [3.743, 7.962, 6.519], [8.936, 9.459, 16.468], [6.683, 7.696, 8.414], [9.937, 8.892, 12.448], [1.238, 7.776, 9.872], [5.557, 8.037, 11.466], [2.652, 5.554, 9.448], [7.82, 4.75, 7.572], [2.595, 2.684, 7.849], [5.491, 1.182, 6.686], [0.543, 10.053, 12.842], [4.656, 5.71, 13.271], [4.95, 0.248, 13.645], [5.77, 9.449, 10.666], [7.615, 5.301, 9.091], [2.109, 6.927, 8.829], [10.08, 1.79, 8.685], [6.481, 6.858, 10.824], [6.416, 6.373, 9.299], [4.412, 10.348, 8.648], [3.906, 3.559, 8.168], [4.159, 0.345, 7.111], [9.802, 1.834, 13.775], [8.068, 4.559, 18.066], [9.396, 4.462, 7.409], [5.381, 2.719, 13.335], [4.753, 1.21, 11.143], [6.806, 7.455, 6.803], [1.114, 6.364, 7.697], [6.284, 1.548, 9.182], [2.072, 2.208, 9.285], [2.573, 7.153, 5.667], [4.028, 4.717, 9.289], [5.128, 5.672, 8.636], [0.334, 1.635, 11.226], [0.036, 8.839, 9.621], [6.64, 1.864, 7.617], [7.368, 5.939, 6.547], [2.225, 5.745, 12.22], [0.443, 1.167, 12.782], [0.102, 7.415, 12.465], [8.412, 7.954, 16.382], [9.496, 8.738, 6.875], [3.752, 9.564, 6.219], [1.523, 3.654, 7.175], [5.596, 1.293, 12.545], [0.75, 1.324, 9.695], [4.338, 4.599, 10.901], [0.493, 5.216, 5.479], [9.129, 3.351, 15.774], [6.892, 3.44, 7.34], [7.264, 7.714, 15.272], [9.544, 8.254, 8.436], [1.056, 6.641, 6.105], [9.562, 9.075, 10.876], [0.882, 10.23, 9.404], [2.834, 3.81, 15.004], [3.296, 7.754, 8.084], [2.926, 1.389, 6.958], [8.011, 1.134, 7.219], [8.733, 9.095, 13.432], [3.802, 5.821, 11.898], [10.473, 7.84, 5.922], [5.292, 7.533, 6.187], [9.605, 1.288, 7.191], [10.063, 10.273, 6.809], [5.342, 0.357, 9.886], [0.107, 3.94, 6.471], [7.954, 8.522, 6.332], [10.096, 2.412, 6.083], [8.006, 3.415, 16.921], [0.09, 2.352, 20.431], [0.037, 9.382, 20.45], [1.414, 4.188, 22.33], [8.133, 0.686, 23.712], [6.126, 1.325, 16.767], [4.132, 7.692, 22.136], [2.886, 0.689, 23.721], [5.547, 2.438, 22.611], [8.066, 1.905, 17.645], [1.126, 9.496, 18.63], [1.336, 2.406, 18.617], [9.384, 4.191, 22.125], [8.068, 2.57, 20.212], [9.383, 0.69, 22.129], [4.182, 2.442, 24.088], [5.02, 9.383, 20.379], [4.132, 0.692, 22.133], [0.3, 5.939, 22.611], [7.496, 1.078, 15.231], [7.773, 7.569, 17.894], [5.651, 0.69, 18.673], [9.381, 7.69, 22.126], [1.413, 7.691, 22.331], [2.814, 2.456, 20.12], [9.431, 2.441, 24.086], [6.991, 9.44, 24.135], [6.99, 5.934, 24.14], [6.333, 9.256, 18.512], [5.547, 9.439, 22.613], [2.413, 8.044, 19.184], [6.15, 9.789, 16.625], [1.74, 2.439, 24.147], [9.217, 7.726, 19.942], [9.056, 0.907, 20.031], [2.672, 4.107, 18.276], [1.741, 9.439, 24.146], [0.955, 2.133, 16.655], [2.885, 7.689, 23.723], [6.662, 0.688, 22.32], [4.132, 4.196, 22.136], [1.412, 0.689, 22.333], [2.841, 5.783, 20.246], [0.3, 2.438, 22.615], [5.261, 2.492, 20.563], [6.532, 5.887, 18.665], [6.567, 3.362, 16.166], [9.432, 9.435, 24.086], [8.136, 7.685, 23.712], [9.142, 4.214, 20.006], [6.989, 2.436, 24.134], [4.156, 0.884, 20.036], [4.024, 7.505, 20.104], [0.299, 9.438, 22.614], [1.383, 5.857, 18.877], [6.663, 4.189, 22.321], [1.958, 6.274, 16.95], [5.384, 5.904, 20.477], [2.523, 0.385, 18.87], [6.659, 7.687, 22.328], [2.885, 4.188, 23.722], [9.431, 5.936, 24.083], [8.135, 4.186, 23.71], [0.03, 6.013, 20.495], [5.3, 4.357, 18.447], [4.182, 5.94, 24.097], [4.325, 1.998, 16.395], [1.739, 5.939, 24.142], [4.026, 4.084, 19.988], [0.019, 7.569, 18.441], [8.001, 6.033, 20.088], [4.184, 9.441, 24.092], [5.545, 5.936, 22.619], [1.747, 1.826, 13.474], [0.167, 4.187, 18.657], [4.072, 7.35, 11.314], [5.968, 8.053, 13.044], [1.794, 7.359, 14.342], [6.14, 6.296, 14.32], [0.765, 3.392, 14.821], [6.927, 9.718, 14.198], [8.001, 9.535, 19.7], [3.634, 1.938, 14.376], [9.658, 6.972, 15.968], [5.447, 5.884, 16.002], [-0.174, 0.669, 18.445], [9.558, 0.974, 16.219], [1.314, 9.2, 16.616], [4.142, 4.234, 16.544], [0.311, 5.218, 13.955], [5.263, 7.534, 18.499], [7.653, 2.798, 13.922], [7.182, 1.075, 12.534], [0.973, 7.49, 15.99], [7.322, 5.028, 13.907]]}, "run_times": ["melt and quench of 2 cells with the learned potential PET-MAD, 64 runs (166 atoms): 3,004 to 6,030 s each on 4 vCPUs (AMD EPYC).", "r²SCAN relaxation, 127 runs (166 atoms): 113 to 1,209 s each on 16 vCPUs (AMD EPYC, Intel Xeon).", "HSE06 single point, 4 runs (166 atoms): 428 to 587 s each on 16 vCPUs (AMD EPYC)."]}